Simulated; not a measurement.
{"formula": "NaBeCrSe3", "space_group": "Cmcm", "property": "Bader charges", "method": {"name": "r²SCAN, with Bader's analysis of the density", "program": "our DFT code", "known_error": "In our tests on over 100 crystals, our DFT code's and VASP's mean charges of an element differed by 0.01 e in the median, and by about 0.3 e at most, in perchlorates, where our DFT code's match a calculation with all the electrons."}, "notes": ["Sites are numbered by element in the order of the structure's list, and are given only where an element's atoms differ by 0.05 e or more.", "A Bader charge is not an oxidation state: in a salt it's usually smaller, and in an alloy it also counts how the atoms share the space.", "Our own script averages the atoms' charges, and gives any maximum of the density on a bond between two like atoms of a non-metal or metalloid to those atoms.", "The remaining notes are on the crystal's structure and ground state.", "r²SCAN can choose the wrong magnetic order, or give one to a crystal that really has none."], "caution": "The crystal's structure or ground state is in some doubt; see the notes after the results.", "structure": {"cell": {"a": 3.695, "b": 13.374, "c": 9.804}, "sites": [["Na", "4c", 0, 0.25, 0.25], ["Be", "4c", 0, 0.5331, 0.25], ["Cr", "4a", 0, 0, 0], ["Se", "4c", 0, 0.9314, 0.25], ["Se", "8f", 0, 0.3768, 0.5618]], "relaxed_in": "r²SCAN", "starting_structure": "a calculated one from the Open Quantum Materials Database"}, "values": {"mean_charges_e": {"Na": 0.88, "Be": 1.63, "Cr": 1.29, "Se": -1.27}, "charges_of_unlike_sites_e": {"Se1": -1.35, "Se2": -1.23}, "mean_basin_volumes_Å3": {"Na": 10.1, "Be": 2.3, "Cr": 10.7, "Se": 32.7}}, "ground_state": {"method": "r²SCAN", "program": "our DFT code", "energy_above_hull_meV_per_atom": 64, "magnetic_order": "antiferromagnetic"}, "notes_on_the_results": {"notes": ["The remaining notes are on the crystal's structure and ground state.", "Without a U, the gap in r²SCAN of a compound with moments on an open d shell can be several times too narrow."]}, "run_times": {"this_property": ["Our DFT code, r²SCAN single point with Bader charges (12 atoms, 160 k-points, spin-polarised): 42 s on 16 vCPUs (Intel Xeon)."]}}